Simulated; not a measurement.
{"formula": "K4BiH", "space_group": "Cmcm", "property": "relaxed structure and formation energy", "method": {"name": "r²SCAN+rVV10", "program": "dft"}, "notes": ["A learned potential took the relaxation's first steps, and DFT finished it. No distortion of lower symmetry was looked for, except any that an order of spins or orbitals brings, so the crystal may be unstable against one.", "The values with spin–orbit coupling rest on a further run, with no atom moved. All the others leave it out.", "The hull is built from a list of measured and predicted phases of these elements, in the same method. Most of those were relaxed by a learned potential and then loosely by DFT, which in a few left the potential's cell as it was.", "Without spin–orbit coupling, which lowers free atoms of Tl, Pb, Bi and Po, the cohesive energy is too high.", "A label such as K1 counts that element's sites, in the structure's order.", "The formation energy is relative to bcc K, rhombohedral Bi and H₂ molecules.", "Our list of phases has no other structure of this formula, so none was compared.", "Without spin–orbit coupling, the gap in r²SCAN+rVV10 of a compound of Pb, Bi or Po can be far wider than the real one, as it is in PbTe and Bi₂Te₃.", "With spin–orbit coupling a gap in r²SCAN+rVV10 is usually too narrow, so it needn't be nearer the real one than the gap without."], "values": {"formation_energy_eV_per_atom": -0.424, "energy_above_hull_meV_per_atom": 17, "cohesive_energy_eV_per_atom": 1.85, "band_gap_eV": 1.24, "gap_is_direct": false, "least_direct_gap_eV": 1.3, "density_g_per_cm3": 2.94, "volume_Å3_per_atom": 34.44, "magnetic_order": "none", "formation_energy_with_spin_orbit_eV_per_atom": -0.415, "band_gap_with_spin_orbit_eV": 1.01, "least_direct_gap_with_spin_orbit_eV": 1.01, "dimensions_of_bonding": 3, "is_polar": false, "nearest_neighbours_Å": {"K–H": 2.6, "K–Bi": 3.68}, "neighbours": {"K1": "2 H at 2.60 Å (180° apart), 8 K (2 at 3.56, 4 at 3.77 and 2 at 3.79 Å) and 4 Bi at 4.22 Å", "K2": "2 H at 2.97 Å (165° apart), 3 Bi (1 at 3.74 and 2 at 3.91 Å) and 4 K at 3.77 Å", "K3": "1 H at 2.63 Å, 5 K at 3.56 to 3.87 Å and 3 Bi (2 at 3.68 and 1 at 3.88 Å)", "Bi": "13 K at 3.68 to 4.22 Å", "H": "6 K (2 at 2.60, 2 at 2.63 and 2 at 2.97 Å) [HK₆ octahedron, uneven bonds, angles 85 to 95°]"}, "lowest_mixture_of_other_formulas": [{"formula": "K3Bi", "space_group": "P6_3/mmc", "share_of_atoms": 0.667, "formation_energy_eV_per_atom": -0.507, "structure_is_from": "the Materials Project"}, {"formula": "KH", "space_group": "Fm-3m", "share_of_atoms": 0.333, "formation_energy_eV_per_atom": -0.309, "structure_is_from": "the Materials Project"}], "energy_above_that_mixture_meV_per_atom": 17}, "structure": {"cell": {"a": 5.888, "b": 18.529, "c": 7.576}, "sites": [["K", "4a", 0, 0, 0], ["K", "4c", 0, 0.425, 0.25], ["K", "8f", 0, 0.1919, 0.0053], ["Bi", "4c", 0, 0.6268, 0.25], ["H", "4c", 0, 0.9039, 0.25]], "relaxed_in": "r²SCAN+rVV10", "before_relaxation": {"source": "a calculated one from the Alexandria database", "space_group": "Cmcm", "cell": {"a": 5.959, "b": 18.913, "c": 7.683}, "sites": [["K", "4a", 0, 0, 0], ["K", "4c", 0, 0.4244, 0.25], ["K", "8f", 0, 0.191, 0.0031], ["Bi", "4c", 0, 0.6271, 0.25], ["H", "4c", 0, 0.9053, 0.25]]}}, "notes_on_the_results": {"notes": ["No moments survive from a start with parallel spins.", "The band gap is indirect, from the zone-boundary point k = (0, 1, 0) to Γ. The least direct gap lies at Γ. Here k is in the reciprocal axes of the conventional cell."], "on_the_method": {"known_error": "On compounds with a large volume per atom in our tests, it missed measured formation enthalpies by 0.06 eV per atom and volumes by 1.7% on average. Its competing phases and elements may have used any of our builds. Put on one zero, their energies agreed within 0.13 meV per atom in nine of ten, but about one magnetic run in fifty ended in another state."}}, "run_times": {"relaxation_and_ground_state": ["The learned potential PET-MAD, first guess at the structure, which DFT may not use (12 atoms): 16 s on 4 vCPUs (Intel Xeon).", "r²SCAN+rVV10 single point, 3 runs (12 atoms): from 13 s (24 k-points) to 24 s (120 k-points) on 4 vCPUs (Intel Xeon), summing to 52 s.", "r²SCAN+rVV10 relaxation (12 atoms, 24 k-points, 6 steps): 28 s on 4 vCPUs (Intel Xeon).", "r²SCAN+rVV10 single point with band energies (12 atoms, 24 k-points, bands at 49 k-points): 12 s on 16 vCPUs (Intel Xeon).", "r²SCAN+rVV10 single point with band energies, 3 runs (12 atoms, 24 k-points): from 13 s (bands at 6 k-points) to 19 s (bands at 22 k-points) on 4 vCPUs (Intel Xeon), summing to 50 s.", "r²SCAN+rVV10+SOC single point with band energies, 2 runs (12 atoms, 24 k-points): 9 s (bands at 12 k-points) and 10 s (with a search for the band edges over many further k-points) on 16 vCPUs (Intel Xeon).", "Together these used 18 vCPU-minutes."]}}